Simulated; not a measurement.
{"material": "amorphous Si₅₁La₃₄B₁₅ oxide", "nominal_atomic_percent": {"B": 5.44, "La": 12.34, "O": 63.7, "Si": 18.51}, "how_its_cells_were_made": "The learned potential PET-MAD-S 1.6 cooled 6 melts of about 101 atoms (starting temperature 4100 to 4500 K) at 110 to 120 K/ps, with its pressure corrected to DFT's, to 45% of their starting temperature, and then to 300 K in a few ps. VASP, in r²SCAN+rVV10 without spin, then relaxed each glass's atoms and volume at 0 K. Springs kept the hot anions from pairing. So fast a quench leaves more disorder than a real glass has, and the composition may really crystallise or unmix.", "cells": 6, "density": {"method": "The volume that VASP's r²SCAN+rVV10 gave after the learned potential's quench.", "known_error": "It was 4% from the measured density (root mean square) in 45 oxide glasses and dense films.", "g_per_cm3": 4.0}, "thermal_conductivity": {"method": "Calculated by the harmonic theory of Allen and Feldman, in r²SCAN+rVV10 without spin, by our plane-wave PAW DFT code. That relaxed each cell's atoms again at its volume, to 0.003 eV/Å, and found its force constants by perturbation theory, at 500 eV and Γ. They were interpolated to 4×4×4 wavevectors, with the long-ranged forces of the Born charges. A mode's diffusivity sums its couplings to the others by the heat flux, and we gave that sum's delta function a Gaussian's standard deviation of 1.3 to 1.4 meV, which is four spacings of the lower half of the modes. The modes have Bose–Einstein statistics, and the structure is frozen at every temperature. Anharmonicity, the long free paths of sound waves, any electrons' heat and a film's interfaces are left out.", "known_error": "It usually reads low, and it failed its check on films. For about 55 bulk oxide glasses at room temperature, it gave a median 0.8 of the measured value, and 0.65 to 1.1 for eight in ten. About a quarter of those were measured as diffusivities, which we multiplied by our own heat capacities. For 19 oxide and nitride films the median was 0.8 too, but that range was 0.5 to 1.6, and it predicted the changes between one laboratory's films no better than assuming none. In–Zn and In–Ga–Zn oxides read 0.45 to 0.75, and no oxide of Hf or Zr could be checked. Other temperatures are nearly unchecked, and the cold values can be much lower still, as Si₃N₄'s was at 100 K.", "numerical_tests": "In tests on three to fourteen oxide cells each, other k-points, a higher cutoff or HSE06 moved the value at 300 K by under 2%. Twice the atoms moved Al₂O₃'s by 2%, and SiO₂'s by −1 ± 8%. VASP's force constants, with our own sum, agreed within 3% in two cells.", "cautions": ["Some of these results are doubtful; see the notes after them."], "at_300_k_w_per_m_k": 0.618, "its_standard_error_over_the_cells": 0.01, "by_cell_at_300_k_w_per_m_k": {"1": 0.641, "2": 0.664, "3": 0.588, "4": 0.611, "5": 0.569, "6": 0.638}, "thermal_diffusivity_at_300_k_mm2_per_s": 0.314, "by_temperature_w_per_m_k": {"100 K": 0.35, "150 K": 0.457, "200 K": 0.529, "250 K": 0.58, "300 K": 0.618, "400 K": 0.67, "500 K": 0.703, "600 K": 0.724}, "notes_on_the_results": {"cautions": ["In cells 2 and 5, some interpolated modes away from Γ are imaginary, and are left out."]}}, "minimum_thermal_conductivity": {"method": "Cahill and Pohl's formula, for comparison, with the speeds of sound from Voigt's averages of VASP's r²SCAN+rVV10 elastic constants. For those a learned potential proposed how the ions follow a strain.", "known_error": "For about 75 oxides and nitrides, the value at 300 K was a median 1.0 times the measured one, and 0.7 to 1.6 for eight in ten. Such cells' Young's moduli average about a fifth under the measured ones, so the speeds are probably a tenth low.", "longitudinal_and_transverse_speeds_km_per_s": [4.88, 2.53], "at_300_k_w_per_m_k": 0.87, "at_high_temperature_w_per_m_k": 0.96}, "thermodynamics": {"method": "Our harmonic sums over the same r²SCAN+rVV10 modes of our DFT code, at constant volume.", "known_error": "They weren't checked against measurements. They leave out anharmonicity, expansion, the glass transition and the configurational entropy.", "heat_capacity_j_per_g_k": {"100 K": 0.21, "150 K": 0.306, "200 K": 0.381, "250 K": 0.442, "300 K": 0.492, "400 K": 0.566, "500 K": 0.616, "600 K": 0.649}, "vibrational_entropy_at_300_k_j_per_k_and_mole_of_atoms": 17.7, "zero_point_energy_mev_per_atom": 90.7}, "vibrations": {"method": "Our sums over the same harmonic r²SCAN+rVV10 modes and Allen–Feldman diffusivities of our DFT code, with the cells pooled. A participation ratio is 1 where all atoms share a mode's energy equally.", "known_error": "They weren't checked against measurements. In four cells of various glasses, VASP's wavenumbers agreed within about 5 cm⁻¹ (root mean square). So small a cell describes the lowest band poorly, and overstates a localised mode's participation ratio.", "columns": ["per cent of the modes", "their mean diffusivity in mm²/s", "per cent of the conductivity at 300 K", "their mean participation ratio at Γ", "per cent of the infrared intensity at Γ, by the Born charges of every cell"], "by_wavenumber_per_cm": {"0 to 100": [9.4, 0.589, 26.6, 0.21, 0.9], "100 to 200": [16.3, 0.375, 28.5, 0.35, 5.5], "200 to 300": [13.9, 0.289, 17.5, 0.39, 6.6], "300 to 400": [10.5, 0.258, 10.5, 0.35, 5.1], "400 to 500": [10.7, 0.251, 9.1, 0.38, 8.4], "500 to 600": [6.8, 0.173, 3.4, 0.28, 5.0], "600 to 700": [4.8, 0.093, 1.0, 0.19, 2.9], "700 to 800": [4.7, 0.088, 0.8, 0.15, 3.9], "800 to 900": [4.1, 0.065, 0.4, 0.1, 8.3], "900 to 1000": [7.4, 0.135, 1.1, 0.14, 20.1], "1000 to 1100": [6.2, 0.19, 1.0, 0.15, 15.1], "1100 to 1200": [2.7, 0.163, 0.3, 0.08, 7.4], "1200 to 1300": [0.9, 0.043, 0.0, 0.04, 2.6], "1300 to 1400": [0.8, 0.114, 0.0, 0.03, 4.3], "1400 to 1500": [0.8, 0.081, 0.0, 0.03, 3.7]}}, "dielectric_response": {"method": "Perturbation theory in r²SCAN+rVV10 by our DFT code, on a shifted 2×2×2 mesh, with the ions' part from the harmonic modes at Γ. One soft mode can dominate that part in a cell, so these are medians over every cell.", "known_error": "These weren't themselves checked against measurements. In 356 oxide cells both constants were a median 2% above those of a method in VASP, whose static constant erred by about 25% against measured oxides. That one was 1.6 to 1.8 times too high for five of nine films with much La or Zr, and only 0.4 to 0.6 of the four highest measured constants, those of Nb₂O₅, SrTa₂O₆, LaLuO₃ and a bismuth borate.", "electronic_dielectric_constant": 2.99, "static_dielectric_constant": 10.9, "mean_born_charges_e": {"B": 2.21, "La": 4.0, "O": -1.92, "Si": 3.26}}, "run_times": ["r²SCAN+rVV10 relaxation, perturbation theory with a field and Allen–Feldman sums in our DFT code, 6 runs (99 to 102 atoms): 533 to 793 s each on 16 vCPUs (AMD EPYC, Intel Xeon)."]}